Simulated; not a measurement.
{"formula": "K2TcI4Cl2", "space_group": "C2/m", "property": "relaxed structure and formation energy", "method": {"name": "r²SCAN+rVV10", "program": "dft"}, "notes": ["The values with spin–orbit coupling rest on a further run, with no atom moved and the spins started along c. All the others leave it out.", "The hull is built from a list of measured and predicted phases of these elements, in the same method. Most of those were relaxed by a learned potential and then loosely by DFT, which in a few left the potential's cell as it was.", "In our tests the cohesive energies of 22 transition metals missed by 0.4 eV per atom on average, and a compound carries its elements' errors in proportion.", "The density takes Tc's mass number as 98.", "The formation energy is relative to bcc K, hcp Tc, solid I₂ and Cl₂ molecules.", "Our list of phases has no other structure of this formula, so none was compared.", "Technetium has no stable isotope, so this crystal is radioactive.", "Its gap is called direct or indirect in the zone of the magnetic cell, which is twice as large as the crystal's primitive cell and folds its bands.", "Without a U, the gap in r²SCAN+rVV10 of a compound with moments on an open d shell can be several times too narrow.", "r²SCAN+rVV10 can choose the wrong magnetic order, or give one to a crystal that really has none."], "values": {"formation_energy_eV_per_atom": -1.155, "energy_above_hull_meV_per_atom": 15, "cohesive_energy_eV_per_atom": 3.04, "band_gap_eV": 1.19, "gap_is_direct": false, "least_direct_gap_eV": 1.24, "density_g_per_cm3": 4.09, "volume_Å3_per_atom": 34.01, "magnetic_order": "antiferromagnetic", "kind_of_order_is_decided_in_this_method": true, "net_moment_μB_per_formula_unit": 0.0, "formation_energy_with_spin_orbit_eV_per_atom": -1.147, "band_gap_with_spin_orbit_eV": 1.13, "dimensions_of_bonding": 3, "is_polar": false, "nearest_neighbours_Å": {"Tc–Cl": 2.36, "Tc–I": 2.74, "K–Cl": 3.2}, "neighbours": {"K": "3 Cl (1 at 3.20 and 2 at 3.94 Å) and 8 I at 3.72 to 3.78 Å [1 more Cl at 4.70 Å]", "Tc": "2 Cl at 2.36 Å (180° apart) and 4 I at 2.74 Å [TcCl₂I₄ octahedron]", "I": "1 Tc at 2.74 Å and 4 K at 3.72 to 3.78 Å", "Cl": "1 Tc at 2.36 Å and 3 K (1 at 3.20 and 2 at 3.94 Å)"}, "lowest_mixture_of_other_formulas": [{"formula": "K2TcI6", "space_group": "P2_1/c", "share_of_atoms": 0.667, "formation_energy_eV_per_atom": -0.9, "structure_is_from": "the Materials Project"}, {"formula": "K2TcCl6", "space_group": "Fm-3m", "share_of_atoms": 0.333, "formation_energy_eV_per_atom": -1.712, "structure_is_from": "the Materials Project"}], "energy_above_that_mixture_meV_per_atom": 15}, "structure": {"cell": {"a": 12.651, "b": 7.867, "c": 7.901, "beta": 128.89}, "sites": [["K", "4i", 0.2492, 0, 0.7941], ["Tc", "2a", 0, 0, 0], ["I", "8j", 0.033, 0.2457, 0.2762], ["Cl", "4i", 0.2358, 0, 0.1854]], "relaxed_in": "r²SCAN+rVV10", "before_relaxation": {"source": "a calculated one from the Alexandria database", "space_group": "C2/m", "cell": {"a": 13.109, "b": 8.031, "c": 8.023, "beta": 126.99}, "sites": [["K", "4i", 0.2489, 0, 0.7876], ["Tc", "2a", 0, 0, 0], ["I", "8j", 0.0333, 0.2424, 0.2726], ["Cl", "4i", 0.2229, 0, 0.1645]]}}, "notes_on_the_results": {"notes": ["DFT reaches this structure both by itself and after a learned potential has taken the relaxation's first steps. No distortion of lower symmetry was looked for, except any that an order of spins or orbitals brings, so the crystal may be unstable against one."], "on_the_method": {"known_error": "On compounds with a large volume per atom in our tests, it missed measured formation enthalpies by 0.06 eV per atom and volumes by 1.7% on average. Its competing phases and elements may have used any of our builds. Put on one zero, their energies agreed within 0.13 meV per atom in nine of ten, but about one magnetic run in fifty ended in another state."}}, "run_times": {"relaxation_and_ground_state": ["The learned potential PET-MAD, first guess at the structure, which DFT may not use (9 atoms): 14 s on 4 vCPUs (Intel Xeon).", "r²SCAN+rVV10 single point, 5 runs (9 atoms): from 9 s (3×3×3 k-mesh, spin-polarised) to 19 s (48 k-points, spin-polarised, light settings) on 4 vCPUs, summing to 64 s.", "r²SCAN+rVV10 single point, 8 runs (spin-polarised): from 8 s (9 atoms, 128 k-points) to 54 s (18 atoms, 64 k-points) on 16 vCPUs, summing to 3.0 min.", "r²SCAN+rVV10 relaxation, 4 runs (9 atoms, spin-polarised): from 5 s (3×3×3 k-mesh, 2 steps) to 11 s (16 k-points, 4 steps) on 16 vCPUs, summing to 35 s.", "r²SCAN+rVV10 single point with band energies, 3 runs (18 atoms, spin-polarised): from 21 s (12 k-points, bands at 12 k-points) to 1.7 min (64 k-points, bands at 94 k-points) on 16 vCPUs (Intel Xeon), summing to 3.1 min.", "r²SCAN+rVV10+SOC single point with band energies (18 atoms, 12 k-points, bands at 12 k-points): 26 s on 16 vCPUs (AMD EPYC).", "Together these used 2.0 vCPU-hours."]}}